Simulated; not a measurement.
{"formula": "Bi2O3", "space_group": "P2_1/c", "property": "sound speeds, the Debye temperature, and rough estimates of the thermal conductivity", "method": {"name": "Christoffel's equation for sound, starting from the crystal as relaxed in vdW-DF-cx", "program": "VASP 6.6.1", "run_in": "vdW-DF-cx", "by_quantity": ["Debye temperature, longitudinal speed of sound, transverse speed of sound: vdW-DF-cx, from the elastic constants"], "in_general": "The elastic constants, from strained cells in the ground state's own method, give the speeds and the Debye temperature. Cahill's model gives the conductivity of a glass, and Slack's formula a rough one for the crystal, with no scattering calculated and the anharmonicity guessed from Poisson's ratio. In our test on 51 measured crystals, with r²SCAN's elastic constants, Slack's was typically off by a factor of 2.6, either way. The ground state's own program gives the stresses. Our own scripts fit the elastic constants to them, and apply the published formulas."}, "structure": {"cell": {"a": 5.873, "b": 8.06, "c": 7.428, "beta": 112.33}, "sites": [["Bi", "4e", 0.0217, 0.1889, 0.3678], ["Bi", "4e", 0.4603, 0.5451, 0.7244], ["O", "4e", 0.2291, 0.5338, 0.9856], ["O", "4e", 0.2636, 0.551, 0.3763], ["O", "4e", 0.277, 0.2047, 0.2069]], "relaxed_in": "vdW-DF-cx", "starting_structure": "a measured one from the Crystallography Open Database"}, "values": {"longitudinal_sound_speed_of_a_polycrystal_in_km/s": 3.45, "shear_sound_speed_of_a_polycrystal_in_km/s": 1.85, "Debye_mean_of_the_sound_speeds_in_km/s": 2.04, "highest_sound_speed_in_any_direction_in_km/s": 4.07, "lowest_sound_speed_in_any_direction_in_km/s": 1.38, "acoustic_impedance_of_a_polycrystal_in_MRayl": 32.8, "Debye_temperature_from_the_elastic_constants_in_K": 240, "least_lattice_thermal_conductivity_at_300_K_by_Cahill's_model_in_W/(m_K)": 0.59, "lattice_thermal_conductivity_at_300_K_by_Slack's_formula_in_W/(m_K)": 1.5}, "notes_on_the_results": {"notes": ["Sound, from the elastic constants by VASP's vdW-DF-cx: in a polycrystal 3.45 km/s lengthwise and 1.85 in shear, from a bulk modulus of 69.5 GPa, a shear modulus of 32.7 GPa and a density of 9.52 g/cm³. Its acoustic impedance is 32.8 MRayl.", "The three waves' speeds in km/s are 3.49, 2.21 and 1.89 along a; 3.00, 2.29 and 1.66 along b; 3.71, 1.89 and 1.66 along c. Over all directions they range from 1.38 to 4.07.", "Debye temperature: 240 K, from a mean speed of 2.04 km/s, which is over the single crystal's directions and weights the slowest waves most.", "Cahill's model gives 0.59 W/(m K) at 300 K for the conductivity that its lattice would have as a glass, which is roughly the least that it could have.", "Slack's formula gives 1.5 W/(m K) at 300 K, for 20 atoms in the primitive cell and a Grüneisen parameter of 1.75, which is only guessed from Poisson's ratio, 0.30. No scattering of phonons was calculated."]}, "run_times": {"this_calculation": ["The learned potential PET-OMat, finite-difference Hessian to precondition DFT's relaxation, 9 runs (20 atoms): 10 to 17 s each on 4 vCPUs, summing to 1.8 min.", "VASP, vdW-DF-cx relaxation in a fixed cell for the elastic constants, 9 runs (20 atoms, 60 k-points): from 4.7 min (2 steps) to 11 min (4 steps) on 32 vCPUs, summing to 68 min.", "Together these used 36 vCPU-hours."]}}